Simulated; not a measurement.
{"formula": "Cu2ZnMnTe4", "space_group": "I-42m", "property": "relaxed structure and formation energy", "method": {"name": "r²SCAN+rVV10", "program": "dft"}, "notes": ["A learned potential took the relaxation's first steps, and DFT finished it. No distortion of lower symmetry was looked for, except any that an order of spins or orbitals brings, so the crystal may be unstable against one.", "The values with spin–orbit coupling rest on a further run, with no atom moved and the spins started along c. All the others leave it out.", "The hull is built from a list of measured and predicted phases of these elements, in the same method. Most of those were relaxed by a learned potential and then loosely by DFT, which in a few left the potential's cell as it was.", "In our tests the cohesive energies of 22 transition metals missed by 0.4 eV per atom on average, and a compound carries its elements' errors in proportion.", "The states at the Fermi level are averaged over about 0.1 eV.", "Our list of phases has no other structure of this formula, so none was compared.", "r²SCAN+rVV10 can give a metal moments that are too large, or that the real one lacks, and can choose the wrong order."], "structure": {"cell": {"a": 5.974, "c": 11.982}, "sites": [["Cu", "4d", 0, 0.5, 0.25], ["Zn", "2a", 0, 0, 0], ["Mn", "2b", 0, 0, 0.5], ["Te", "8i", 0.2514, 0.2514, 0.3686]], "relaxed_in": "r²SCAN+rVV10", "before_relaxation": {"source": "a calculated one from the Open Quantum Materials Database", "space_group": "I-42m", "cell": {"a": 6.039, "c": 11.939}, "sites": [["Cu", "4d", 0, 0.5, 0.25], ["Zn", "2a", 0, 0, 0], ["Mn", "2b", 0, 0, 0.5], ["Te", "8i", 0.2461, 0.2461, 0.3709]]}}, "values": {"formation_energy_eV_per_atom": -0.245, "energy_above_hull_meV_per_atom": 76, "cohesive_energy_eV_per_atom": 3.17, "band_gap_eV": 0.0, "states_at_fermi_level_per_eV_per_atom": 0.51, "unenhanced_sommerfeld_coefficient_mJ_per_K2_per_mol_of_atoms": 1.21, "density_g_per_cm3": 5.89, "volume_Å3_per_atom": 26.73, "magnetic_order": "ferromagnetic", "kind_of_order_is_decided_in_this_method": true, "net_moment_μB_per_formula_unit": 3.14, "formation_energy_with_spin_orbit_eV_per_atom": -0.242, "band_gap_with_spin_orbit_eV": 0.0, "states_at_fermi_level_with_spin_orbit_per_eV_per_atom": 0.48, "dimensions_of_bonding": 3, "is_polar": false, "nearest_neighbours_Å": {"Cu–Te": 2.55, "Zn–Te": 2.62, "Mn–Te": 2.64}, "neighbours": {"Cu": "4 Te at 2.55 Å [CuTe₄ tetrahedron]", "Zn": "4 Te at 2.62 Å [ZnTe₄ tetrahedron]", "Mn": "4 Te at 2.64 Å [MnTe₄ tetrahedron]", "Te": "2 Cu at 2.55 Å, 1 Zn at 2.62 Å and 1 Mn at 2.64 Å"}, "lowest_mixture_of_other_formulas": [{"formula": "CuMn2Te4", "space_group": "Fd-3m", "share_of_atoms": 0.438, "formation_energy_eV_per_atom": -0.376, "structure_is_by_analogy": true}, {"formula": "ZnTe", "space_group": "F-43m", "share_of_atoms": 0.25, "formation_energy_eV_per_atom": -0.534, "structure_is_from": "the Materials Project"}, {"formula": "Cu7Te4", "space_group": "P-3m1", "share_of_atoms": 0.172, "formation_energy_eV_per_atom": -0.071, "structure_is_from": "OQMD"}, {"formula": "Cu5Te4", "space_group": "Pmm2", "share_of_atoms": 0.141, "formation_energy_eV_per_atom": -0.076, "structure_is_from": "our own calculations"}], "energy_above_that_mixture_meV_per_atom": 76}, "notes_on_the_results": {"notes": ["Through its 4 Te, Cu shares corners with 4 Cu (Cu–Te–Cu 112°), 4 Zn and 4 Mn. Through its 4 Te, Zn shares corners with 8 Cu and 4 Mn. Through its 4 Te, Mn shares corners with 8 Cu and 4 Zn.", "The formation energy is relative to fcc Cu, hcp Zn, antiferromagnetic δ-Mn (lower in r²SCAN+rVV10 than its usual form) and trigonal Te."], "on_the_method": {"known_error": "On compounds with a large volume per atom in our tests, it missed measured formation enthalpies by 0.06 eV per atom and volumes by 1.7% on average. Its competing phases and elements may have used any of our builds. Put on one zero, their energies agreed within 0.13 meV per atom in nine of ten, but about one magnetic run in fifty ended in another state."}}, "run_times": {"relaxation_and_ground_state": ["The learned potential PET-OMat, first guess at the structure, which DFT may not use (8 atoms): 9 s on 4 vCPUs (Intel Xeon).", "r²SCAN+rVV10 single point, 8 runs (8 atoms, spin-polarised): from 13 s (75 k-points) to 25 s (256 k-points, light settings) on 4 vCPUs (AMD EPYC), summing to 2.2 min.", "r²SCAN+rVV10 single point, 8 runs (spin-polarised): from 13 s (8 atoms, 432 k-points) to 2.4 min (32 atoms, 180 k-points) on 16 vCPUs (AMD EPYC), summing to 6.4 min.", "r²SCAN+rVV10 relaxation, 5 runs (spin-polarised): from 16 s (8 atoms, 200 k-points, 5 steps) to 1.8 min (32 atoms, 75 k-points, 5 steps) on 16 vCPUs (AMD EPYC), summing to 4.2 min.", "r²SCAN+rVV10 single point with band energies, 2 runs (8 atoms, 720 k-points, spin-polarised): 19 s (bands at 12 k-points) and 33 s (bands at 112 k-points) on 16 vCPUs (AMD EPYC).", "r²SCAN+rVV10 single point with density of states (8 atoms, 5×5×5 k-mesh, 10×10×10 k-mesh for the density of states, spin-polarised): 15 s on 16 vCPUs (AMD EPYC).", "r²SCAN+rVV10+SOC single point with density of states (8 atoms, 5×5×5 k-mesh, 10×10×10 k-mesh for the density of states): 39 s on 16 vCPUs (AMD EPYC).", "Together these used 3.5 vCPU-hours."]}}